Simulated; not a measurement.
{"formula": "AsO2", "space_group": "P-1", "property": "lattice thermal conductivity", "of": {"temperature_K": 600}, "method": {"name": "the phonons' Boltzmann equation with three-phonon, four-phonon and isotope scattering, and wave-like tunnelling between branches, on forces from r²SCAN+rVV10", "program": "The DFT code, phono3py 4.13 and FourPhonon 1.3, with our own scripts for the force constants", "known_error": "In our test of r²SCAN+rVV10 near 300 K on 14 crystals of layers or chains, and none of molecules, it was typically a factor of 1.4 from the measured value, and mostly too high."}, "notes": ["The conductivity is a mean over directions, for the perfect lattice as it is at 0 K, whether or not that survives to this temperature.", "The force constants were fitted to the forces in 142 randomly displaced supercells, with Born charges found by perturbation theory with r²SCAN.", "Across weak bonds the value is the least sure: in three layered crystals, other random supercells moved it by 11 to 24%, and the ratio of the best direction to the worst by up to 37%.", "The strongest bonds set the cubic forces' share, which says little of a loosely held atom.", "The carriers' medians are weighted by the heat that each mode carries, and that of the free path needn't be the product of the other two. These medians follow whichever modes still carry the heat, so more scattering can raise them.", "The carriers' speed along a direction is only its part that way, and the figures that name no direction are of the mean.", "Branches are counted from the lowest at each wavevector.", "The phonons' mesh has 693 wavevectors, and a listed mode's share of the heat is that of all its equivalent wavevectors together. The modes nearest Γ also stand for the longer waves that the mesh misses, so their shares, and those of the lowest frequencies, depend on the mesh. The four-phonon rates are sampled at random, so the lifetime and share of a mode that is scattered mostly that way can be far off.", "Tunnelling between branches is in the conductivity, and is left out of the shares of the heat and of the medians.", "An element's sites are numbered in the order in which the structure lists them.", "Wavevectors q are in the reciprocal axes of the conventional cell.", "The remaining notes are on the crystal's structure and ground state.", "The gap in r²SCAN+rVV10 is typically 20 to 30% too narrow, by our tests."], "values": {"conductivity_W_per_m_K": 2.9, "conductivity_by_axis_W_per_m_K": {"a": 3.3, "b": 1.5, "c": 4.2}, "principal_conductivities_W_per_m_K": [1.1, 3.4, 4.3], "isotopically_pure_conductivity_W_per_m_K": 2.9, "conductivity_in_100_nm_grains_W_per_m_K": 2.4, "conductivity_by_axis_within_one_100_nm_grain_W_per_m_K": {"a": 2.7, "b": 1.3, "c": 3.5}, "frequency_below_which_heat_is_carried_in_100_nm_grains_cm-1": {"50%": 59, "90%": 300}, "percent_of_heat_by_the_lowest_three_branches_in_100_nm_grains": 74, "lattice_thermal_diffusivity_mm2_per_s": 1.0, "isochoric_heat_capacity_MJ_per_m3_K": 2.84, "heat_carriers": {"median_free_path_nm": 16, "median_speed_km_per_s": 2.4, "median_lifetime_ps": 6.1, "percent_of_heat_capacity_that_carries_half_the_heat": 1.1}, "heat_carriers_along_the_best_direction": {"median_speed_km_per_s": 2.1, "median_lifetime_ps": 5.5, "percent_of_heat_capacity_that_carries_half_the_heat": 0.72}, "heat_carriers_along_the_worst_direction": {"median_speed_km_per_s": 1.4, "median_lifetime_ps": 8.5, "percent_of_heat_capacity_that_carries_half_the_heat": 0.36}, "frequency_below_which_heat_is_carried_cm-1": {"50%": 51, "90%": 242}, "percent_of_heat_by_frequency_cm-1": {"0 to 100": 81, "100 to 200": 8, "200 to 300": 3, "300 to 400": 2, "400 to 500": 1, "500 to 600": 1, "over 600": 4}, "percent_of_heat_by_branch": {"1": 21, "2": 29, "3": 29, "4": 3, "5": 3, "6": 1, "7 to 36": 14}, "modes_that_carry_the_most_heat": [{"branch": 3, "at": "q = (1/11, 0, −1/7)", "equivalent_wavevectors": 2, "frequency_cm-1": 42, "speed_km_per_s": 5.3, "lifetime_ps": 16, "percent_of_heat": 2.4}, {"branch": 3, "at": "q = (0, 0, 1/7)", "equivalent_wavevectors": 2, "frequency_cm-1": 45, "speed_km_per_s": 5.7, "lifetime_ps": 13, "percent_of_heat": 2.4}, {"branch": 3, "at": "q = (1/11, 0, 0)", "equivalent_wavevectors": 2, "frequency_cm-1": 32, "speed_km_per_s": 4.8, "lifetime_ps": 17, "percent_of_heat": 2.1}, {"branch": 2, "at": "q = (0, 0, 1/7)", "equivalent_wavevectors": 2, "frequency_cm-1": 23, "speed_km_per_s": 3.3, "lifetime_ps": 32, "percent_of_heat": 1.9}, {"branch": 3, "at": "q = (0, 1/9, −1/7)", "equivalent_wavevectors": 2, "frequency_cm-1": 45, "speed_km_per_s": 5.6, "lifetime_ps": 9.3, "percent_of_heat": 1.7}, {"branch": 2, "at": "q = (1/11, 0, 0)", "equivalent_wavevectors": 2, "frequency_cm-1": 21, "speed_km_per_s": 3.0, "lifetime_ps": 35, "percent_of_heat": 1.6}, {"branch": 2, "at": "q = (1/11, 0, −1/7)", "equivalent_wavevectors": 2, "frequency_cm-1": 26, "speed_km_per_s": 3.2, "lifetime_ps": 27, "percent_of_heat": 1.5}, {"branch": 3, "at": "q = (0, 1/9, 0)", "equivalent_wavevectors": 2, "frequency_cm-1": 23, "speed_km_per_s": 3.2, "lifetime_ps": 23, "percent_of_heat": 1.3}], "heat_capacity_weighted_anharmonic_linewidth_percent_of_frequency": 3.7, "cubic_forces_at_classical_thermal_displacements_percent_of_harmonic": 18, "four_phonon_percent_of_heat_carrying_phonons_scattering": 22, "tunnelling_percent_of_conductivity": 13}, "structure": {"cell": {"a": 4.576, "b": 5.584, "c": 6.851, "alpha": 107.8, "beta": 105.63, "gamma": 94.79}, "sites": [["As", "2i", 0.0489, 0.1506, 0.2959], ["As", "2i", 0.4511, 0.507, 0.7943], ["O", "2i", 0.1939, 0.4294, 0.2391], ["O", "2i", 0.2454, 0.2274, 0.5808], ["O", "2i", 0.2846, 0.7229, 0.6703], ["O", "2i", 0.4291, 0.702, 0.0469]], "relaxed_in": "r²SCAN+rVV10", "starting_structure": "a calculated one from the Alexandria database"}, "ground_state": {"method": "r²SCAN+rVV10", "program": "dft", "energy_above_hull_meV_per_atom": 21, "magnetic_order": "none"}, "notes_on_the_results": {"notes": ["The direction of the lowest principal value lies 12° from the normal to a and c.", "The conductivity would be 30% higher without four-phonon scattering, and 3% lower in the relaxation-time approximation.", "Our own correction for the longest sound waves, which phono3py's mesh samples poorly, gives 11% of the conductivity.", "The grains' walls are taken to scatter every phonon. The conductivity in grains includes 0.37 W/(m K) of tunnelling, which was calculated again with the walls' scattering added to the modes' widths. The values by axis within one grain include tunnelling.", "Tunnelling isn't calculated again for the mean values without four-phonon scattering and with one isotope of each element, but is held at 0.37 W/(m K).", "By the fitted force constants, the lowest optical mode at Γ is 90 cm⁻¹, with 61% of its kinetic energy on As (37% on As1 and 24% on As2) and 39% on O (18% on O4); and the lowest mode of the waves that double the cell, at q = (0, 1/2, 0), is 35 cm⁻¹, moving the atoms mostly along a, with 71% of its kinetic energy on As (36% on As2 and 35% on As1) and 29% on O. Under 40 cm⁻¹ the fit can be off by tens of cm⁻¹, and can hide a weak instability. A mode can be low because its atoms are heavy, so these shares needn't show which atom is held most loosely.", "A separate calculation of its harmonic spectrum, by frozen waves, found no imaginary mode at its own wavevectors.", "The remaining notes are on the crystal's structure and ground state.", "The crystal lies 21 meV per atom above another structure of this formula, a measured one (COD 9007637) in space group Pnma."]}, "run_times": {"this_property": ["Drawing of randomly displaced supercells: 2 s on 4 vCPUs (AMD EPYC).", "r²SCAN+rVV10 single point, 112 runs: from 4 s (48 atoms, 6 k-points) to 22 s (60 atoms, 2×2×2 k-mesh) on 16 vCPUs, summing to 16 min.", "r²SCAN+rVV10 single point, 34 runs: from 11 s (36 atoms, 2×2×2 k-mesh) to 26 s (60 atoms, 3 k-points) on 4 vCPUs (Intel Xeon), summing to 10 min.", "r²SCAN DFPT permittivity and Born charges with their ground state (12 atoms, 60 k-points, further k-points of its own for the field's response): 17 s on 16 vCPUs (Intel Xeon).", "phono3py and FourPhonon, phonon Boltzmann transport with three-phonon scattering and randomly sampled four-phonon processes, after a fit of force constants to given forces (12 atoms, 693 three-phonon q-points): 7.6 min on 16 vCPUs (AMD EPYC).", "Together these used 7.1 vCPU-hours."]}}